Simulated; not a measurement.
{"formula": "Ra2AmB6O12", "space_group": "R-3", "property": "orbital make-up of the electronic states", "method": {"name": "r²SCAN, with Löwdin's projections of the states", "program": "our DFT code", "known_error": "In our tests on 61 crystals, our DFT code and VASP agreed within 0.05 eV on a centre and 1 point on a share nine times in ten, but another choice of orbitals often changes a share by 10 to 60% of itself, and typically moves a centre by 0.1 eV, or by 0.3 for an early metal's d and 0.7 for a metal's p."}, "notes": ["Our DFT code projects the states on free atoms' orbitals, made orthogonal by Löwdin's method, and our own script averages over energy, so counts and shares are approximate.", "A shell's centre is the mean energy of the middle 80% of its filled states, over all its element's atoms, and its marks are the means around their 10% and 90% points. Its count includes its share of the bonds, so a formally empty shell has one too.", "Energies are from the Fermi level, and states are counted down to −12 eV. A shell may have gaps between its marks, so its centre is a mean and needn't be a level. Weight in a distant band can pull a mark far out, and the centre too.", "In reality the 5f states of Am are much changed by spin–orbit coupling and by correlation, which are left out, so their figures are only a rough guide.", "Densities of states are of both spins, and are converged to about 5%, except beside narrow peaks and in dips. Those at the Fermi level are averaged over about 0.1 eV, so beside a steep edge they take in its tail.", "The rest of the states lies in shells that aren't named, such as most elements' outer s, or in no orbital, as between the atoms. Most metals' empty p shells aren't projected on, so their neighbours' counts and shares take in part of that weight.", "The empty d shell of Ra is projected on for the shares, and not for the counts.", "The d shells of Ra and Am are wide enough to take in part of the neighbours' states, so their weight in the filled states and at the Fermi level can be too high.", "The remaining notes are on the crystal's structure and ground state.", "Nearly all the compounds of Am and Ra from which the hull is built are copies of like elements' compounds, so a missing competing phase is likelier than usual.", "A partly filled 5f shell has several states in r²SCAN, and a calculation can end in one that is up to 0.1 eV per atom above the lowest, with another gap and another ranking of the magnetic orders. In our tests against measurement, r²SCAN bound trivalent americium too weakly, by about 0.8 eV for each Am atom, and tetravalent by 0.4. So it can make americium divalent where it really isn't.", "The ground state's moments on americium are the spins alone, without the orbital moments that spin–orbit coupling brings. In trivalent americium, the usual kind, the orbital moment cancels the spin, so americium may really have no moment.", "r²SCAN can give a metal moments that are too large, or that the real one lacks, and can choose the wrong order."], "caution": "Some of these results are doubtful; see the notes after them.", "structure": {"cell": {"a": 7.341, "c": 18.615}, "sites": [["Ra", "6c", 0, 0, 0.2078], ["Am", "3a", 0, 0, 0], ["B", "18f", 0.0436, 0.2125, 0.581], ["O", "18f", 0.0053, 0.7462, 0.0902], ["O", "18f", 0.0418, 0.2054, 0.4169]], "relaxed_in": "r²SCAN", "starting_structure": "a guess, made by putting other elements into another crystal's structure, with its cell estimated from like compounds, by learned potentials and a fit to DFT's volumes"}, "values": {"filled_shells": {"Am 6d": {"electrons_per_atom": 0.7, "centre_eV": -7.24, "lower_mark_eV": -9.0, "upper_mark_eV": -5.6}, "Am 5f": {"electrons_per_atom": 7.0, "centre_eV": -0.19, "lower_mark_eV": -0.3, "upper_mark_eV": 0.0}, "B 2p": {"electrons_per_atom": 1.0, "centre_eV": -9.17, "lower_mark_eV": -11.8, "upper_mark_eV": -6.7}, "O 2p": {"electrons_per_atom": 4.4, "centre_eV": -7.16, "lower_mark_eV": -10.1, "upper_mark_eV": -5.5}}, "states_at_the_fermi_level_per_eV_per_atom": null, "mean_states_per_eV_per_atom_in_ranges_from_the_fermi_level": {"−1.5 to 0 eV": 0.22, "−0.3 to 0 eV": 1.04, "0 to 0.3 eV": 0.01, "0 to 1.5 eV": 0.057}, "shares_at_the_fermi_level_percent": {"Am 5f": 93, "O 2p": 3, "B 2p": 2, "Ra 6d": 1, "the rest": 2}, "states_at_the_fermi_level_per_eV_per_atom_of_its_element": null}, "ground_state": {"method": "r²SCAN", "program": "our DFT code", "energy_above_hull_meV_per_atom": 17, "magnetic_order": "ferromagnetic", "kind_of_order_is_decided_in_this_method": false}, "notes_on_the_results": {"notes": ["What a shell has below the lowest energy that is counted, as in the 2s bands of N, O and F, is left out, so its count can be short. That limit may run through a band here, so the marks and centres of B 2p and O 2p may depend on it.", "No value is given for the states at the Fermi level, since the states vary too steeply with energy there for an average to describe them.", "Unaveraged, the density of states per eV and atom is under 0.002, as in a gap or a very light band, from about −5.01 to −0.31 eV.", "The remaining notes are on the crystal's structure and ground state.", "The magnetic order is undecided, since the lowest states are too close to rank with confidence. The spins lie 7.3 Å or more apart and hardly couple, so they would be paramagnetic at all but the lowest temperatures.", "r²SCAN puts the filled 5f levels of americium too high and the empty ones too low, which can close a gap, and then makes its magnetic order unreliable. Such salts are usually insulators, so the real crystal may well have a gap."]}, "run_times": {"this_property": ["Our DFT code, r²SCAN single point with density of states, 2 runs (21 atoms, 6×6×6 k-mesh, 11×11×11 k-mesh for the density of states, spin-polarised): 74 s to 2.9 min each on 16 vCPUs.", "Of these, the runs added for the analysis of the shells (methods run: r²SCAN) used 46 vCPU-minutes.", "Of these, the runs added for the analysis of the Fermi level (methods run: r²SCAN) used 20 vCPU-minutes.", "A calculation may also rest on runs that weren't added for it."]}}